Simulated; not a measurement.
{"formula": "CsBePO4", "space_group": "Pnma", "property": "effective masses", "method": {"name": "r²SCAN without spin–orbit coupling or phonons, as the bare bands' conductivity masses, averaged over each edge's carriers at 300 K", "program": "The DFT code and BoltzTraP2 26.3.1", "known_error": "In our tests against HSE06 with spin–orbit coupling, r²SCAN's mean masses were 8% off for the electrons of 12 semiconductors and 13% off for the holes of nine, which were mostly too light."}, "notes": ["A carrier's mass is the harmonic mean over directions.", "The distance to the next band is the least at one k-point, among the states within 0.1 eV of the edge.", "Values are capped at 50 mₑ. A heavier mass is only rough, and the interpolation's noise can make it far too light.", "The remaining notes are on the crystal's structure and ground state.", "The gap in r²SCAN is typically 20 to 30% too narrow, by our tests."], "structure": {"cell": {"a": 8.682, "b": 5.152, "c": 8.885}, "sites": [["Cs", "4c", 0.0069, 0.25, 0.1992], ["Be", "4c", 0.3243, 0.25, 0.911], ["P", "4c", 0.1841, 0.25, 0.583], ["O", "4c", 0.0093, 0.25, 0.5972], ["O", "4c", 0.2572, 0.25, 0.7394], ["O", "8d", 0.2394, 0.0077, 0.4973]], "relaxed_in": "r²SCAN", "starting_structure": "a measured one from the Crystallography Open Database"}, "values": {"electron_mass_mₑ": 0.5, "electron_masses_by_direction_mₑ": {"along c": 0.45, "along b": 0.47, "along a": 0.6}, "electron_density_of_states_mass_mₑ": 0.5, "effective_density_of_conduction_states_at_300_K_per_cm3": 8.8e+18, "conduction_bottom_at": "Γ", "distance_to_the_next_conduction_band_eV": 0.47, "hole_mass_mₑ": 1.8, "hole_masses_by_direction_mₑ": {"along b": 1.1, "along c": 1.2, "along a": "over 50"}, "hole_density_of_states_mass_mₑ": 4.5, "effective_density_of_valence_states_at_300_K_per_cm3": 2.4e+20, "valence_top_at": "Γ", "distance_to_the_next_valence_band_eV": 0.0}, "ground_state": {"method": "r²SCAN", "program": "dft", "energy_above_hull_meV_per_atom": 0, "magnetic_order": "none"}, "notes_on_the_results": {"notes": ["Holes, whose edge lies at Γ: 1.12 mₑ along b, 1.23 along c and 1300 along a, with a harmonic mean of 1.76. Their density-of-states mass, with all bands and valleys, is 4.51 mₑ. At the edge's own wavevector, the next band lies 0.01 eV lower. Among the states within 0.1 eV of the edge, that vertical distance falls to zero."]}, "run_times": {"this_property": ["r²SCAN single point with band energies, 5 runs (28 atoms, 24 k-points): from 9 s (bands at 35 k-points) to 26 s (bands at 320 k-points) on 16 vCPUs (AMD EPYC), summing to 1.7 min.", "r²SCAN single point with band energies (28 atoms, 24 k-points, bands at 4 k-points): 14 s on 4 vCPUs (AMD EPYC).", "BoltzTraP2, band interpolation and Boltzmann transport (28 atoms, 7 bands, 333 irreducible k-points): 9 s on 4 vCPUs (AMD EPYC).", "Together these used 28 vCPU-minutes."]}}